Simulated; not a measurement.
{"material": "amorphous SiO₂/largely crystalline HfO₂ with an oxide layer of 50% Sm and 50% Sr", "family": "dipole layers between amorphous silica and largely crystalline hafnia", "design": {"dopant": "Sm", "codopant": "Sr", "share": 50}, "added_cations_1e14_per_cm2": {"Sm": 3.63, "Sr": 3.63}, "method": "Learned potentials made this structure. NEP89 quenched the two films, and PET-MAD relaxed them, and then, with every mass set to 25 u, melted the middle of the stack at 5000 K, held it at 3200 K for 4.5 ps, cooled it to 1400 K in 9 ps and then to 100 K, and relaxed it. r²SCAN in our DFT code at 500 eV (PAW, Γ point, dipole correction) then relaxed it for up to 12 steps, towards 0.12 eV/Å. Atoms tagged 0 stayed where the potentials put them, and those tagged 2 moved as one body. The undoped stacks' and crystalline oxides' values were calculated beforehand in our DFT code, with the same PAW files. A threshold shift is the vacuum step of a blank, which is the same stack with a layer of HfO₂, less this stack's. The learned potential is poor for open 4f shells, so it melted Y in place of Sm, and only the DFT relaxation tells the two apart. There Sm is trivalent, with its 4f electrons held in the core, so their levels are left out of the gap.", "check_against_measurements": "This method missed its check: for six elements, differences between mean shifts were 0.32 V off, where 0.25 was allowed and predicting no change gives 0.44. That supports a large change's direction, and not its size. The other quantities are unchecked. No measured shift was compared for Sm. Measured with Sr alone, in other stacks: the most negative of five caps of unknown dose (Kirsch et al., Applied Physics Letters, 2008), whose shifts were 0.25 to 0.6 V in size (Sivasubramani et al., VLSI Symposium 2007).", "limits": "There is no silicon channel, gate metal or fixed charge, and the layer was put at the interface by hand. The potentials have no explicit long-range electrostatics. PET-MAD's energies favour large dipoles more than r²SCAN's do, so it probably exaggerates differences between layers. The slab's free faces can set its gap. The melt's height is fixed by an assumed volume for each oxide, which the added thickness mostly repeats.", "note": "This is one small glass. Its step scatters from glass to glass by 0.6 to 1.2 V, depending on the layer, so only the mean of many is a prediction. A state's shares are as our DFT code divides it among the atoms, and another division would give other shares.", "caution": "Some of these results are doubtful; see the notes after them.", "zero_of_the_shifts": "The blank only adds HfO₂ to HfO₂, which should shift nothing, yet its vacuum step lies 0.26 ± 0.05 V from that of the stack with no layer, for an unknown cause. So the zero of these shifts is unsure by about that much, and those from the blank were mostly more negative than the measured ones.", "threshold_shift_of_all_cells_V": {"mean": -0.923, "standard_error": 0.067, "cells": 128, "mean_from_the_stack_with_no_layer": -0.659}, "r2SCAN": {"vacuum_step_hafnia_less_silica_eV": 0.058, "slab_gap_eV": 3.954, "highest_filled_state_shares": {"O": 0.96, "Si": 0.0, "Hf": 0.04, "Sm": 0.0, "Sr": 0.0}, "lowest_empty_state_shares": {"O": 0.69, "Si": 0.19, "Hf": 0.02, "Sm": 0.03, "Sr": 0.07}, "threshold_shift_V": -1.16, "largest_force_left_eV_per_angstrom": 0.543, "dopants": {"Sm": {"effective_coordination_number": 5.25, "oxygen_bond_angstrom": 2.32, "share_of_its_oxygens_on_Si": 0.19, "share_of_its_oxygens_on_Hf": 0.76}, "Sr": {"effective_coordination_number": 5.07, "oxygen_bond_angstrom": 2.533, "share_of_its_oxygens_on_Si": 0.35, "share_of_its_oxygens_on_Hf": 0.65}}, "Si_O_Si_bridges": 46, "oxygens_on_one_Si": 5, "O_O_bonds": 0}, "structure_from_the_learned_potentials": {"cell_angstrom": [10.5, 10.5, 29.0], "elements": "O Si O Si O O Si Si O Si O Si O O O O Si O O O O Si Si O O O Si O O O O O Si O O O O Si O O O O Si O O Si Si Si O O O Si O O Si O O O O O O Si Si O O O O O Si Si Si Si O O O O O Hf O Hf O Hf O O O O Hf O O O Hf O O O Hf Hf O O O O O Hf O O O Hf O O O O O Hf Hf Hf Hf Hf Hf O O Hf O O O O Hf Hf O Hf O O Hf O Hf O O O O Hf Hf Hf O O O O Sm O Sr O O O O O Sr Sr Sm Sr O Sm O O Sm O", "tags": "110001111000001110101000011001101010100010010100000011001001111111111100121211121111221212211211111221221222122112122122212212122222111122121211111111111111111111", "positions_angstrom": [[5.113, 1.253, 11.3], [9.111, 0.624, 11.364], [5.775, 4.204, 5.552], [0.482, 7.724, 6.196], [7.397, 4.171, 7.562], [2.649, 3.523, 9.978], [6.495, 1.132, 10.524], [4.147, 6.988, 11.434], [10.019, 1.236, 12.528], [7.151, 4.893, 6.116], [1.87, 5.605, 8.431], [2.647, 4.184, 8.441], [4.549, 8.046, 6.454], [10.038, 4.964, 7.427], [6.776, 2.432, 9.6], [6.961, 5.393, 10.597], [6.446, 6.679, 9.791], [0.224, 9.252, 5.651], [7.739, 7.638, 9.608], [6.677, 8.81, 7.566], [7.64, 1.183, 11.649], [1.114, 0.074, 6.104], [10.056, 5.0, 5.796], [2.691, 8.866, 8.357], [0.391, 0.531, 7.472], [1.292, 4.822, 11.758], [2.83, 4.515, 11.287], [0.072, 7.45, 7.771], [1.223, 1.496, 5.323], [0.014, 7.156, 12.053], [3.078, 1.155, 12.951], [8.544, 4.627, 5.292], [2.434, 9.076, 9.994], [0.797, 4.043, 5.316], [3.696, 3.963, 12.536], [3.434, 2.932, 5.607], [6.723, 10.222, 9.73], [5.918, 7.465, 7.085], [4.088, 4.281, 7.706], [10.306, 6.548, 5.314], [1.562, 3.394, 15.24], [8.363, 1.619, 7.657], [0.286, 5.98, 8.452], [10.177, 5.783, 9.9], [2.669, 10.062, 6.157], [7.531, 5.44, 12.16], [9.507, 0.617, 8.28], [7.537, 9.067, 8.912], [5.611, 6.534, 8.377], [2.092, 7.518, 6.144], [8.942, 9.605, 8.384], [4.738, 3.371, 6.51], [0.369, 9.343, 13.384], [9.743, 1.105, 9.872], [7.131, 2.637, 8.047], [1.788, 3.089, 7.569], [7.576, 6.86, 12.865], [5.706, 2.26, 7.28], [6.842, 6.506, 6.148], [6.418, 4.495, 12.936], [3.134, 10.447, 10.55], [0.019, 8.775, 11.921], [4.865, 4.801, 13.424], [5.508, 7.561, 10.811], [3.729, 5.652, 10.608], [2.915, 7.913, 11.014], [4.561, 9.438, 12.651], [0.904, 9.234, 10.555], [4.01, 0.26, 11.988], [10.384, 5.659, 11.493], [1.808, 2.898, 5.932], [3.081, 8.616, 6.791], [5.585, 4.051, 20.157], [2.071, 8.861, 23.704], [9.034, 9.815, 19.967], [5.572, 8.859, 23.7], [3.734, 4.737, 18.09], [2.028, 5.988, 18.303], [5.37, 7.459, 19.167], [3.822, 2.461, 23.267], [9.256, 5.007, 16.193], [5.489, 0.511, 17.79], [9.124, 2.149, 19.67], [0.256, 7.094, 17.882], [3.824, 3.931, 21.876], [7.324, 3.93, 21.885], [10.495, 3.368, 16.305], [2.08, 6.418, 23.649], [3.104, 7.023, 16.994], [0.321, 3.934, 21.888], [7.321, 2.457, 23.271], [5.29, 1.3, 15.992], [2.21, 10.035, 20.129], [9.071, 6.417, 23.656], [3.728, 3.493, 19.631], [0.296, 3.216, 19.696], [7.814, 9.732, 14.147], [0.411, 2.004, 17.858], [2.054, 4.775, 20.089], [2.075, 3.61, 23.696], [7.326, 1.204, 21.685], [3.863, 8.709, 19.731], [3.83, 6.459, 21.69], [0.314, 1.208, 21.69], [5.59, 9.904, 20.039], [5.574, 5.048, 22.173], [0.319, 9.179, 21.891], [7.324, 6.457, 21.694], [3.762, 9.736, 18.018], [3.82, 9.179, 21.884], [9.07, 3.608, 23.704], [9.453, 0.175, 14.453], [7.407, 3.272, 19.631], [3.823, 7.71, 23.277], [0.246, 8.447, 19.639], [0.321, 7.712, 23.284], [9.072, 5.049, 22.18], [9.089, 4.664, 20.033], [5.573, 1.165, 23.636], [7.322, 7.709, 23.281], [3.82, 1.204, 21.685], [0.599, 9.836, 18.252], [7.324, 9.176, 21.886], [5.573, 6.415, 23.65], [2.168, 0.768, 18.385], [0.32, 2.461, 23.274], [7.537, 7.066, 17.751], [5.573, 10.293, 22.167], [0.324, 6.46, 21.699], [9.07, 8.86, 23.708], [2.07, 10.296, 22.173], [5.569, 3.607, 23.697], [9.032, 5.783, 18.258], [9.023, 7.357, 19.702], [2.151, 7.501, 19.636], [0.437, 4.506, 18.084], [2.07, 1.169, 23.641], [9.07, 10.297, 22.174], [7.256, 8.431, 19.377], [2.075, 5.05, 22.174], [5.992, 7.402, 15.422], [9.068, 1.166, 23.648], [6.954, 1.847, 18.251], [7.4, 4.456, 18.052], [5.239, 6.413, 17.195], [4.761, 4.26, 14.914], [6.952, 3.155, 15.989], [9.094, 4.874, 12.092], [7.176, 9.72, 17.842], [9.829, 9.629, 16.012], [9.159, 1.913, 15.602], [2.027, 2.264, 19.816], [8.484, 7.574, 15.598], [1.431, 1.68, 11.226], [3.335, 2.112, 15.069], [1.699, 8.874, 16.184], [9.108, 9.488, 11.436], [9.118, 0.504, 18.073], [4.093, 1.82, 18.536], [4.479, 6.415, 12.953], [6.19, 8.391, 13.589], [2.334, 0.74, 16.342]]}, "structure_after_r2SCAN": {"cell_angstrom": [10.5, 10.5, 29.0], "elements": "O Si O Si O O Si Si O Si O Si O O O O Si O O O O Si Si O O O Si O O O O O Si O O O O Si O O O O Si O O Si Si Si O O O Si O O Si O O O O O O Si Si O O O O O Si Si Si Si O O O O O Hf O Hf O Hf O O O O Hf O O O Hf O O O Hf Hf O O O O O Hf O O O Hf O O O O O Hf Hf Hf Hf Hf Hf O O Hf O O O O Hf Hf O Hf O O Hf O Hf O O O O Hf Hf Hf O O O O Sm O Sr O O O O O Sr Sr Sm Sr O Sm O O Sm O", "tags": "110001111000001110101000011001101010100010010100000011001001111111111100121211121111221212211211111221221222122112122122212212122222111122121211111111111111111111", "positions_angstrom": [[5.075, 0.943, 11.233], [9.138, 0.667, 11.318], [5.775, 4.204, 5.552], [0.482, 7.724, 6.196], [7.397, 4.171, 7.562], [2.717, 3.597, 9.982], [6.484, 1.088, 10.504], [4.171, 7.202, 11.535], [9.967, 1.237, 12.552], [7.151, 4.893, 6.116], [1.87, 5.605, 8.431], [2.647, 4.184, 8.441], [4.549, 8.046, 6.454], [10.038, 4.964, 7.427], [6.719, 2.411, 9.59], [7.035, 5.354, 10.488], [6.453, 6.671, 9.783], [0.224, 9.252, 5.651], [7.755, 7.622, 9.569], [6.677, 8.81, 7.566], [7.641, 1.19, 11.613], [1.114, 0.074, 6.104], [10.056, 5.0, 5.796], [2.691, 8.866, 8.357], [0.391, 0.531, 7.472], [1.366, 4.886, 11.756], [2.931, 4.629, 11.237], [0.072, 7.45, 7.771], [1.223, 1.496, 5.323], [-0.082, 7.129, 12.054], [3.34, 0.875, 13.078], [8.544, 4.627, 5.292], [2.315, 9.009, 9.936], [0.797, 4.043, 5.316], [3.738, 3.949, 12.48], [3.434, 2.932, 5.607], [6.731, 10.208, 9.702], [5.918, 7.465, 7.085], [4.088, 4.281, 7.706], [10.306, 6.548, 5.314], [1.602, 2.805, 14.628], [8.363, 1.619, 7.657], [0.286, 5.98, 8.452], [10.175, 5.746, 9.89], [2.669, 10.062, 6.157], [7.584, 5.373, 12.044], [9.507, 0.617, 8.28], [7.537, 9.067, 8.912], [5.611, 6.534, 8.377], [2.092, 7.518, 6.144], [8.942, 9.605, 8.384], [4.738, 3.371, 6.51], [0.715, 9.405, 12.886], [9.746, 1.139, 9.847], [7.131, 2.637, 8.047], [1.788, 3.089, 7.569], [7.65, 6.79, 12.746], [5.706, 2.26, 7.28], [6.842, 6.506, 6.148], [6.463, 4.432, 12.791], [2.839, 10.389, 10.636], [0.031, 8.702, 11.632], [4.941, 4.766, 13.352], [5.58, 7.573, 10.819], [3.856, 5.78, 10.674], [2.811, 7.842, 10.923], [4.366, 8.972, 12.376], [0.725, 8.856, 10.152], [3.93, -0.025, 11.9], [10.408, 5.63, 11.474], [1.808, 2.898, 5.932], [3.081, 8.616, 6.791], [5.816, 3.482, 19.639], [2.335, 8.224, 23.238], [9.29, 9.199, 19.543], [5.835, 8.222, 23.233], [3.821, 3.97, 17.539], [2.265, 5.399, 17.898], [5.669, 6.84, 18.832], [4.086, 1.825, 22.8], [9.502, 4.49, 15.726], [5.765, -0.154, 17.409], [9.378, 1.592, 19.216], [0.525, 6.507, 17.47], [4.088, 3.294, 21.409], [7.587, 3.293, 21.418], [10.696, 2.878, 15.924], [2.344, 5.782, 23.182], [3.388, 6.431, 16.664], [0.584, 3.297, 21.421], [7.584, 1.82, 22.804], [5.642, 0.548, 15.544], [2.452, 9.384, 19.68], [9.334, 5.78, 23.189], [3.962, 2.852, 19.167], [0.582, 2.619, 19.271], [8.056, 9.539, 13.958], [0.764, 1.478, 17.449], [2.317, 4.145, 19.625], [2.338, 2.973, 23.229], [7.589, 0.568, 21.218], [4.125, 8.06, 19.292], [4.093, 5.823, 21.223], [0.577, 0.571, 21.223], [5.829, 9.334, 19.558], [5.838, 4.412, 21.706], [0.582, 8.543, 21.424], [7.588, 5.821, 21.227], [4.008, 9.129, 17.592], [4.084, 8.543, 21.417], [9.333, 2.972, 23.237], [9.776, -0.231, 14.204], [7.661, 2.719, 19.196], [4.086, 7.074, 22.81], [0.523, 7.861, 19.233], [0.585, 7.076, 22.817], [9.335, 4.413, 21.713], [9.354, 4.074, 19.578], [5.836, 0.529, 23.17], [7.585, 7.073, 22.814], [4.084, 0.568, 21.218], [0.846, 9.231, 17.821], [7.587, 8.54, 21.419], [5.836, 5.779, 23.183], [2.4, 0.138, 18.006], [0.583, 1.825, 22.808], [7.836, 6.505, 17.359], [5.836, 9.656, 21.7], [0.587, 5.824, 21.232], [9.333, 8.224, 23.242], [2.333, 9.66, 21.706], [5.832, 2.971, 23.23], [9.306, 5.239, 17.86], [9.308, 6.752, 19.316], [2.41, 6.879, 19.246], [0.675, 3.95, 17.648], [2.333, 0.533, 23.174], [9.333, 9.66, 21.707], [7.541, 7.832, 18.99], [2.338, 4.413, 21.707], [6.209, 7.015, 15.214], [9.331, 0.53, 23.18], [7.116, 1.28, 17.861], [7.668, 3.878, 17.58], [5.565, 5.677, 16.832], [4.959, 4.145, 14.828], [7.222, 2.538, 15.578], [9.149, 4.773, 12.057], [7.429, 9.112, 17.426], [10.196, 8.953, 15.513], [9.376, 1.366, 15.476], [2.304, 1.627, 19.449], [8.744, 7.018, 15.157], [1.546, 2.103, 12.105], [3.652, 1.767, 15.198], [2.028, 8.267, 15.78], [9.125, 9.521, 11.344], [9.362, -0.056, 17.626], [4.268, 1.264, 17.886], [4.511, 6.394, 12.994], [6.249, 8.374, 13.604], [2.513, 0.118, 15.954]]}, "notes_on_the_results": {"known_limit": "Where our DFT code holds a lanthanide's 4f shell in the core, it uses pslibrary's PAW files with an added f projector. That projector was set by agreement with VASP, so a repeat in VASP isn't wholly independent. "}, "run_times": ["melt and quench of 2 cells with the learned potential PET-MAD, 64 runs (162 atoms): 2,085 to 5,682 s each on 4 vCPUs (AMD EPYC, Intel Xeon).", "r²SCAN relaxation in our DFT code, 128 runs (162 atoms): 158 to 825 s each on 16 vCPUs (AMD EPYC, Intel Xeon).", "HSE06 single point in our DFT code, 4 runs (162 atoms): 717 to 1,024 s each on 16 vCPUs (Intel Xeon)."]}